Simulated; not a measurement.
{"formula": "TaN", "space_group": "P-6m2", "property": "dilute substitutional solute", "of": {"solute": "In"}, "method": {"name": "r²SCAN supercell, relaxed in a fixed cell and corrected for its strain", "program": "dft", "known_error": "In pure non-magnetic metals, plain r²SCAN missed 22 measured heats of solution by 0.13 eV on average and up to 0.5, 32 changes of volume by 0.6 Å³ and up to 3.8, with transition metals' the worst, and 18 bindings with a vacancy by 0.07 eV and up to 0.2, and all three heats at saturation were 0.3 to 0.7 eV too high; no compound was checked."}, "notes": ["One atom of In took the place of one of Ta or N in a supercell of 64 atoms that repeats every 9.7 Å, and the atoms were relaxed in the fixed cell. Each of two unlike sites was calculated.", "No site between the atoms was calculated. Each relaxation kept its starting symmetry, so a lower form with less would have been missed. Zero-point motion and the entropy of vibrations are left out.", "The values leave out spin–orbit coupling.", "The remaining notes are on the crystal's structure and ground state.", "A real form can lie above another if it is made at high pressure or temperature. DFT can also misrank two forms, as r²SCAN puts rutile above anatase, and hcp Co above bcc."], "values": {"replaces": "Ta", "heat_of_solution_from_its_element_eV": 3.84, "chemical_potential_of_the_replaced_atom_for_that_heat_from_its_element_eV": -1.59, "heat_of_solution_at_saturation_eV": 3.84, "change_of_volume_Å3_per_solute_atom": 4.3}, "structure": {"cell": {"a": 2.936, "c": 2.885}, "sites": [["Ta", "1a", 0, 0, 0], ["N", "1d", "1/3", "2/3", 0.5]], "relaxed_in": "r²SCAN", "starting_structure": "a measured one from the Crystallography Open Database"}, "ground_state": {"method": "r²SCAN", "program": "dft", "energy_above_hull_meV_per_atom": 22, "magnetic_order": "none"}, "notes_on_the_results": {"notes": ["Its heat of solution on Ta is 3.84 eV, counted from tetragonal In (space group I4/mmm). That is for the growth of the host that favours the solute most, with a chemical potential, counted from the element at 0 K, of −1.59 eV for Ta, in equilibrium with solid Ta₃N₅ from the Materials Project. It would be 11.35 eV on N, in the growth that favours each. So those differences aren't site preferences. In a growth in which the host is poorest in Ta, the In prefers the site of Ta to that of N by 8.67 eV. In a growth in which the host is poorest in N, the In prefers the site of Ta to that of N by 6.36 eV. None of the compounds of In that were calculated would form first in that growth, so the heat at saturation is the same. The higher that is, the less dissolves.", "Relaxing moves the nearest atoms: 6 N by 0.13 Å outwards on average. By the cell's stress and the host's bulk modulus, each atom of In would swell the crystal by 4.3 Å³, or 40% of a mean atom's volume. For the fixed cell's strain, 0.02 eV has been taken off its energy there. No moment was put on the solute.", "The remaining notes are on the crystal's structure and ground state.", "The crystal lies 22 meV per atom above another structure of this formula, a measured one (COD 2106407) in space group P-62m."]}, "run_times": {"this_property": ["Choice of a supercell: 3 s on 16 vCPUs (Intel Xeon).", "r²SCAN single point, 3 runs (2 atoms, 6,912 k-points): 11 to 13 s each on 4 vCPUs (Intel Xeon), summing to 36 s.", "r²SCAN single point, 4 runs (64 atoms): from 66 s (3×3×3 k-mesh, spin-polarised) to 3.3 min (6×6×6 k-mesh) on 16 vCPUs (AMD EPYC), summing to 8.8 min.", "r²SCAN relaxation in a fixed cell, 4 runs (64 atoms, 3×3×3 k-mesh): from 48 s (4 steps) to 83 s (6 steps) on 16 vCPUs (AMD EPYC), summing to 3.9 min.", "Together these used 3.4 vCPU-hours.", "Its runs, timed or not, include those on the perfect crystal, but not any shared ones behind its elements' energies and its competing phases."]}}